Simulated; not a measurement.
{"formula": "Y3CrS6", "space_group": "Pnnm", "property": "Bader charges", "method": {"name": "r²SCAN, with Bader's analysis of the density", "program": "our DFT code", "known_error": "In our tests on over 100 crystals, our DFT code's and VASP's mean charges of an element differed by 0.01 e in the median, and by about 0.3 e at most, in perchlorates, where our DFT code's match a calculation with all the electrons."}, "notes": ["Sites are numbered by element in the order of the structure's list, and are given only where an element's atoms differ by 0.05 e or more.", "A Bader charge is not an oxidation state: in a salt it's usually smaller, and in an alloy it also counts how the atoms share the space.", "Our own script averages the atoms' charges, and gives any maximum of the density on a bond between two like atoms of a non-metal or metalloid to those atoms.", "The remaining notes are on the crystal's structure and ground state.", "r²SCAN can choose the wrong magnetic order, or give one to a crystal that really has none."], "caution": "The crystal's structure or ground state is in some doubt; see the notes after the results.", "values": {"mean_charges_e": {"Y": 2.02, "Cr": 1.42, "S": -1.25}, "charges_of_unlike_sites_e": {"S1": -1.33, "S2": -1.21, "S3": -1.28, "S4": -1.33, "S5": -1.17, "S6": -1.15}, "mean_basin_volumes_Å3": {"Y": 14.1, "Cr": 10.0, "S": 24.7}}, "structure": {"cell": {"a": 13.318, "b": 15.973, "c": 3.769}, "sites": [["Y", "4g", 0.2436, 0.099, 0], ["Y", "4g", 0.3178, 0.8527, 0], ["Y", "4g", 0.4514, 0.2792, 0], ["Cr", "2a", 0, 0, 0], ["Cr", "2c", 0, 0.5, 0], ["S", "4g", 0.1044, 0.2472, 0], ["S", "4g", 0.1194, 0.8917, 0], ["S", "4g", 0.1802, 0.4803, 0], ["S", "4g", 0.1879, 0.7104, 0], ["S", "4g", 0.4171, 0.5748, 0], ["S", "4g", 0.4792, 0.0975, 0]], "relaxed_in": "r²SCAN", "starting_structure": "a calculated one from the Materials Project"}, "ground_state": {"method": "r²SCAN", "program": "our DFT code", "energy_above_hull_meV_per_atom": 6, "magnetic_order": "ferromagnetic", "kind_of_order_is_decided_in_this_method": false}, "notes_on_the_results": {"notes": ["The remaining notes are on the crystal's structure and ground state.", "The magnetic order is undecided, since the lowest states are too close to rank with confidence.", "The gap depends on the order: in r²SCAN and on the same k-points, another state, with opposed spins and no net moment, has a gap that is 0.09 eV wider.", "Without a U, the gap in r²SCAN of a compound with moments on an open d shell can be several times too narrow."]}, "run_times": {"this_property": ["Our DFT code, r²SCAN single point with Bader charges (40 atoms, 60 k-points, spin-polarised): 72 s on 16 vCPUs (AMD EPYC)."]}}